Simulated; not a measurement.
{"formula": "Sc4GeCAs", "space_group": "I4mm", "property": "Bader charges", "method": {"name": "r²SCAN, with Bader's analysis of the density", "program": "our DFT code", "known_error": "In our tests on over 100 crystals, our DFT code's and VASP's mean charges of an element differed by 0.01 e in the median, and by about 0.3 e at most, in perchlorates, where our DFT code's match a calculation with all the electrons."}, "notes": ["A Bader charge is not an oxidation state: in a salt it's usually smaller, and in an alloy it also counts how the atoms share the space.", "Our own script averages the atoms' charges, and gives any maximum of the density on a bond between two like atoms of a non-metal or metalloid to those atoms.", "Electrons between the atoms, as in an electride, count as an atom's unless the density has a maximum there."], "values": {"mean_charges_e": {"Sc": 1.58, "Ge": -2.14, "C": -2.25, "As": -1.94}, "mean_basin_volumes_Å3": {"Sc": 11.5, "Ge": 35.5, "C": 15.6, "As": 34.6}}, "structure": {"cell": {"a": 4.333, "c": 14.041}, "sites": [["Sc", "2a", 0, 0, 0], ["Sc", "2a", 0, 0, 0.3266], ["Sc", "4b", 0, 0.5, 0.162], ["Ge", "2a", 0, 0, 0.5233], ["C", "2a", 0, 0, 0.1663], ["As", "2a", 0, 0, 0.8045]], "relaxed_in": "r²SCAN", "starting_structure": "a calculated one from the Alexandria database"}, "ground_state": {"method": "r²SCAN", "program": "our DFT code", "energy_above_hull_meV_per_atom": 61, "magnetic_order": "none"}, "run_times": {"this_property": ["Our DFT code, r²SCAN single point with Bader charges (7 atoms, 800 k-points): 25 s on 4 vCPUs (AMD EPYC)."]}}